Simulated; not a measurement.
{"film": "amorphous InGaZnO₄ of low density (4.75 g/cm³)", "defect": "one added H", "series": "Added H atoms in amorphous InGaZnO₄ of low density (4.75 g/cm³), from site to site", "method": "Plane-wave PAW DFT in our DFT code, at the one k-point (¼, ¼, ¼) and at the film's own fixed lattice. r²SCAN found the structures, with the middle of a smooth cutoff at 330 eV in the searches and then at 540 eV. HSE06, DD-PBE0 and HISS are single points at those structures, at 510 eV. DD-PBE0 has 1/ε∞ = 0.337 of exact exchange, by the film's calculated ε∞, and HISS is a double range-separated hybrid. An even number of electrons was relaxed without spin, and then tested for a lower magnetic state in r²SCAN, but in the hybrids only at saddles with a narrow gap. \"HSE06, relaxed\" is no single point, but has each structure converged again in HSE06. At each charge DFT relaxed starting structures about the site, and for a full shell that stayed there a learned potential proposed more. The lowest form at the site was taken, which needn't be the lowest in the cell. Where hops were searched, it then settled, step by step, into any lower minimum that it reaches with its electrons kept, either over less than 0.2 eV or, if that minimum is no hop away, by a way no higher than its lowest hop. Values are for the settled form unless they say otherwise. H was searched throughout one sphere, of radius 3.5 Å about an O, so its forms lie at different places. At +1 it's a hydroxyl. At −1 it was searched as H⁻ on metal, and separately as a hydroxyl beside two electrons that metals trap within 4.2 Å of the H, and a level takes the lower of those in each method unless it says otherwise. That second search mostly began by drawing two metals together as the O between them made way. It had no learned potential, hops or settling, so how fast its form arises is unknown, and charge 0 wasn't started from it. A hop moves an O or H by over 1.5 Å to another site, or changes what an H is bonded to. It keeps any trapped electrons at every minimum and saddle on its way, and in r²SCAN has a barrier back of at least 0.15 eV. Its barrier is r²SCAN's highest saddle over the start, with no zero-point energy or correction for images. Where it has several, those within 0.1 eV of that one were tested too, and some lower ones, as where its prefactor is large. Its rate adds the waiting time over any of them that lengthens the wait by a quarter or more in some method. An untested one may still be the slowest. A rate is along that one way, and counts no time in any minimum but the start. A hop's end may fall further. A single hop may be undone, so these aren't the activation energies of diffusion. Climbing-image nudged elastic bands (NEBs) ran towards the likeliest neighbouring minima. A saddle was sought at each hump, and any that converged was relaxed down both sides, until saddles, or NEBs with no hump, joined the two ends, or a few rounds had run. The lowest hops found are given, with each sort of end in turn. Rates are from harmonic transition-state theory with quantum modes and no thermal expansion, times Skodje and Truhlar's tunnelling factor for a parabolic barrier. A prefactor is one saddle's rate divided by exp(−barrier/kT), so it includes the zero-point energy, which the barrier leaves out. Every method's rate has r²SCAN's prefactor, in which any other mode within 15 cm⁻¹ of zero counts as 15. The modes are the whole cell's, at the lower cutoff. Structures and charges are r²SCAN's. In, Ga and Zn count as bonded to O within 2.65, 2.35 and 2.5 Å, and to H within 2.45, 2.2 and 2.25. A bond to O is broken or made if it passes that by 0.15 Å on both sides. Coordinates are in Å from the O, the vacant site, the H or the middle of two H.", "film's_making": "The film is modelled by 8 cubic, periodic and stoichiometric cells of 168 atoms, with no surface and no hydrogen of their own. A learned potential cooled each from a melt, at 10 K/ps from 1,900 to 700 K, in a swollen box that it then released, which left it less dense, with wider voids. r²SCAN relaxed the cells to zero pressure, though a cube keeps a shear stress of about 1 GPa, and aged them: it put a vacancy (neutral, and +2) or a proton at each O, or a hydride beside each metal atom, relaxed, undid that and relaxed again, and kept any form that was over 0.04 eV lower with no O–O or metal–metal bond. A wider search can still find lower ones. A sputtered or ALD film isn't made so, and its structure may differ.", "known_errors": "At 34 sites r²SCAN's search was repeated with twice the effort and another seed. Of their 50 lowest barriers, 37 stayed within 0.05 eV. The rest moved by a median of 24%, and three several-fold, mostly as the defect began in another form. At the full cutoff and with opposite finite differences, 12 hops' r²SCAN prefactors moved by 0.08 of a decade (root mean square; 20%), but the harmonic approximation itself wasn't tested. Converged again in cells eight times as large, in r²SCAN at the lower cutoff, 61 barriers moved by 0.10 eV (root mean square; 12% of their mean), and most where the defect rearranges the film widely. Nine more had saddles whose filled level lay over r²SCAN's conduction edge or within 0.3 eV of it, and at least four of those ionised. Even with their electrons kept at the defect, the nine fell by 25% on average (17% in HSE06 at those structures), and two by over 75%. At the same structures, 31 r²SCAN barriers differed in VASP by 0.05 eV (root mean square; 6%). Against the RPA at the same structures, 36 barriers of defects with H were on average 12% lower in r²SCAN, and 7 to 8% in HSE06 and DD-PBE0, while HISS's scattered by 12%. For 24 of bare vacancies, the root mean square difference was 5% in HSE06 and DD-PBE0, 10% in r²SCAN and 14% in HISS. ", "lab_check": "We found no measurement of single hops in a film, or of H⁻'s, so only H⁺'s long-range diffusion was tested. For H⁺ in crystalline In₂O₃, HSE06's diffusivity at 450 °C was 6 times the measured one, within our bar of 30 times, but its activation energy was 44% (0.21 eV) too high, which misses our bar of 25%. In amorphous InGaZnO₄, HSE06's diffusivity (a geometric mean of eight cells) was off from four measured ones by a factor of 12 (from the logarithms' root mean square), within the bar of 30, being about 12 times too low at 100 °C and 19 times too high at 400. Its activation energy was 54% (0.44 eV) over the slope through those four, which misses the bar of 25%, and the other methods' were 46 to 68% over. The search was widened after the first comparison, in which HSE06 had a factor of 14 and 61%. The four are from one study, by way of a later paper's figure, of films rich in H whose ratio we took to be 1:1:1, and don't lie on one line: deuterium's slope up to 200 °C is 0.89 eV, and H's from 300 °C is 1.29. In crystalline ZnO, where we set no bar as measured slopes disagree, HSE06's diffusivity at 300 °C was about 85 times two measured ones, which traps may lower. Models of films' anneals and transistors' drift that were built on like calculations have missed their tests against measurements.", "cell": {"atoms": "In24 Ga24 Zn24 O96", "side_Å": 13.77, "film's_density_g/cm³": 4.75}, "site": "cell 5, site 103, an O that was chosen at random, apart from its cell's others", "charges": [{"charge": "+1", "start": {"hydrogen_is": "a hydroxyl", "hydrogen": [{"nearest_O_Å": 0.993, "next_O_Å": 1.84, "between_those_O_Å": 2.8, "nearest_O's_metals": "Zn at 2.01 Å (4 O), Ga at 2.15 Å (5 O), In at 2.30 Å (5 O)", "Bader_charge_e": 0.61}]}, "search": "16 relaxations at neighbouring places, 25 NEBs and 26 saddles", "hops": [{"hop": "the proton moves to another O", "saddles_on_the_way": 1, "H_moves_Å": [1.5], "film's_change": {"furthest_move": "O by 0.43 Å"}, "saddle": {"its_unstable_mode_moves_most": "H", "hydrogen": [{"nearest_O_Å": 1.239, "next_O_Å": 1.27, "between_those_O_Å": 2.42, "nearest_O's_metals": "Zn at 2.00 Å (4 O), In at 2.17 Å (5 O), In at 2.18 Å (5 O)", "Bader_charge_e": 0.61}], "atoms_within_3.5_Å_of_the_moving_H_xyz": "H 0.00 0.00 0.00; O 0.74 0.52 0.85; O -0.20 -0.90 -0.87; In 2.03 -0.71 -0.39; Zn 0.78 -0.95 2.21; O -1.28 -1.46 1.62; O -2.19 1.37 -0.03; Zn -1.95 0.49 1.65; Ga -1.41 -2.33 -0.17; Zn -0.51 -0.69 -2.82; O 2.13 -1.94 1.30; In 0.92 2.47 1.81; O -0.87 1.49 2.95; O 3.06 1.00 -1.16", "imaginary_wavenumber_cm⁻¹": 1259}, "end": {"hydrogen_is": "a hydroxyl", "hydrogen": [{"nearest_O_Å": 0.98, "next_O_Å": 2.19, "between_those_O_Å": 3.13, "nearest_O's_metals": "Zn at 2.08 Å (4 O), In at 2.18 Å (5 O), In at 2.23 Å (5 O)", "Bader_charge_e": 0.6}]}, "end_over_the_start_eV": {"r²SCAN": 0.12, "HSE06": 0.15, "DD-PBE0": 0.13, "HISS": 0.15, "HSE06, relaxed": 0.14}, "barrier_eV": {"r²SCAN": 0.69, "HSE06": 0.77, "DD-PBE0": 0.83, "HISS": 0.92, "HSE06, relaxed": 0.77}, "barrier's_range_across_methods": {"eV": 0.23, "percent_of_their_mean": 29}, "zero-point_change_eV": -0.14, "rates": {"100 °C": {"prefactor_THz": 600.0, "log10_of_the_rate_per_second": {"r²SCAN": 5.5, "HSE06": 4.4, "DD-PBE0": 3.6, "HISS": 2.4, "HSE06, relaxed": 4.3}, "range_in_decades": 3.1, "H's_rate_over_D's": 7.3}, "250 °C": {"prefactor_THz": 100.0, "log10_of_the_rate_per_second": {"r²SCAN": 7.4, "HSE06": 6.6, "DD-PBE0": 6.0, "HISS": 5.2, "HSE06, relaxed": 6.6}, "range_in_decades": 2.2, "H's_rate_over_D's": 3.5}, "400 °C": {"prefactor_THz": 47.0, "log10_of_the_rate_per_second": {"r²SCAN": 8.5, "HSE06": 7.9, "DD-PBE0": 7.5, "HISS": 6.8, "HSE06, relaxed": 7.9}, "range_in_decades": 1.7, "H's_rate_over_D's": 2.6}}}, {"hop": "the proton moves to another O", "saddles_on_the_way": 1, "at_the_highest": "H turns on its O", "H_moves_Å": [4.1], "film's_change": {"furthest_move": "Zn by 0.60 Å", "move_over_0.5_Å": "1 Zn, 1 In and 1 O", "bonds_broken": "1 Ga–O and 2 Zn–O", "bonds_made": "1 In–O and 1 Zn–O"}, "saddle": {"its_unstable_mode_moves_most": "H", "hydrogen": [{"nearest_O_Å": 0.958, "next_O_Å": 2.69, "between_those_O_Å": 3.34, "nearest_O's_metals": "Ga at 1.93 Å (5 O), Zn at 1.95 Å (4 O)", "Bader_charge_e": 0.54}], "atoms_within_3.5_Å_of_the_moving_H_xyz": "H 0.00 0.00 0.00; O -0.88 0.01 -0.39; Ga -1.94 -1.33 0.51; In 2.22 0.69 0.72; Zn -0.96 0.31 -2.31; O 0.88 1.66 1.92; O -1.64 -0.39 2.24; O 2.67 -0.30 -1.03; O 1.84 -0.88 2.03; O 0.56 -2.94 0.23; Zn 0.53 0.14 3.00; O -1.77 -2.37 -1.41; O 0.31 -0.81 -3.34", "imaginary_wavenumber_cm⁻¹": 548}, "end": {"hydrogen_is": "a hydroxyl", "hydrogen": [{"nearest_O_Å": 1.036, "next_O_Å": 1.41, "between_those_O_Å": 2.44, "nearest_O's_metals": "Ga at 1.87 Å (4 O), Zn at 2.04 Å (4 O)", "Bader_charge_e": 0.62}]}, "end_over_the_start_eV": {"r²SCAN": 0.74, "HSE06": 0.74, "DD-PBE0": 0.71, "HISS": 0.66, "HSE06, relaxed": 0.73}, "barrier_eV": {"r²SCAN": 0.98, "HSE06": 0.96, "DD-PBE0": 0.95, "HISS": 0.95, "HSE06, relaxed": 0.97}, "barrier's_range_across_methods": {"eV": 0.03, "percent_of_their_mean": 3}, "zero-point_change_eV": -0.02, "rates": {"100 °C": {"prefactor_THz": 24.0, "log10_of_the_rate_per_second": {"r²SCAN": 0.1, "HSE06": 0.4, "DD-PBE0": 0.6, "HISS": 0.6, "HSE06, relaxed": 0.3}, "range_in_decades": 0.4, "H's_rate_over_D's": 1.6}, "250 °C": {"prefactor_THz": 24.0, "log10_of_the_rate_per_second": {"r²SCAN": 3.9, "HSE06": 4.1, "DD-PBE0": 4.3, "HISS": 4.2, "HSE06, relaxed": 4.1}, "range_in_decades": 0.3, "H's_rate_over_D's": 1.4}, "400 °C": {"prefactor_THz": 25.0, "log10_of_the_rate_per_second": {"r²SCAN": 6.1, "HSE06": 6.2, "DD-PBE0": 6.3, "HISS": 6.3, "HSE06, relaxed": 6.2}, "range_in_decades": 0.2, "H's_rate_over_D's": 1.3}}}, {"hop": "the proton moves to another O", "saddles_on_the_way": 2, "H_moves_Å": [4.82], "film's_change": {"furthest_move": "Zn by 0.64 Å", "move_over_0.5_Å": "1 Zn", "bonds_broken": "1 Zn–O", "bonds_made": "1 Zn–O"}, "saddle": {"its_unstable_mode_moves_most": "H", "hydrogen": [{"nearest_O_Å": 1.258, "next_O_Å": 1.26, "between_those_O_Å": 2.45, "nearest_O's_metals": "Zn at 1.98 Å (4 O), Ga at 2.02 Å (5 O), In at 2.23 Å (5 O)", "Bader_charge_e": 0.59}], "atoms_within_3.5_Å_of_the_moving_H_xyz": "H 0.00 0.00 0.00; O -1.11 0.39 0.44; O 1.25 0.12 -0.16; In 0.61 1.32 1.50; Zn -1.72 0.90 -1.38; O -0.56 -0.29 -2.54; O -0.23 -2.44 1.16; In 1.46 -0.49 -2.27; Ga -2.52 -0.75 1.33; O 1.04 -0.25 2.89; Zn -1.21 -2.08 -1.97; O -2.52 -1.77 -0.50; Ga 2.81 1.55 -0.43; O 1.86 2.72 0.59; Ga 0.83 -2.06 2.63", "imaginary_wavenumber_cm⁻¹": 1325}, "end": {"hydrogen_is": "a hydroxyl", "hydrogen": [{"nearest_O_Å": 0.97, "next_O_Å": 2.55, "between_those_O_Å": 3.41, "nearest_O's_metals": "Ga at 2.01 Å (4 O), In at 2.22 Å (5 O), In at 2.37 Å (5 O)", "Bader_charge_e": 0.61}]}, "end_over_the_start_eV": {"r²SCAN": -0.16, "HSE06": -0.18, "DD-PBE0": -0.19, "HISS": -0.22, "HSE06, relaxed": -0.18}, "barrier_eV": {"r²SCAN": 1.17, "HSE06": 1.2, "DD-PBE0": 1.23, "HISS": 1.27, "HSE06, relaxed": 1.19}, "barrier's_range_across_methods": {"eV": 0.1, "percent_of_their_mean": 8}, "zero-point_change_eV": -0.14, "other_saddles_that_slow_it": [{"over_r²SCAN's_highest_eV": {"r²SCAN": -0.19, "HSE06": -0.24, "DD-PBE0": -0.29, "HISS": -0.32}, "imaginary_wavenumber_cm⁻¹": 548, "zero-point_change_eV": -0.02, "prefactor_THz": {"100 °C": 24.0, "250 °C": 24.0, "400 °C": 25.0}}], "rates": {"100 °C": {"prefactor_THz": 2000.0, "log10_of_the_rate_per_second": {"r²SCAN": -0.5, "HSE06": -0.9, "DD-PBE0": -1.3, "HISS": -1.8, "HSE06, relaxed": -0.8}, "range_in_decades": 1.2, "H's_rate_over_D's": 7.2}, "250 °C": {"prefactor_THz": 310.0, "log10_of_the_rate_per_second": {"r²SCAN": 3.2, "HSE06": 2.9, "DD-PBE0": 2.6, "HISS": 2.3, "HSE06, relaxed": 3.0}, "range_in_decades": 0.9, "H's_rate_over_D's": 3.2}, "400 °C": {"prefactor_THz": 140.0, "log10_of_the_rate_per_second": {"r²SCAN": 5.3, "HSE06": 5.1, "DD-PBE0": 4.9, "HISS": 4.7, "HSE06, relaxed": 5.2}, "range_in_decades": 0.7, "H's_rate_over_D's": 2.4}}, "notes": ["Its rates, and H's over D's (in r²SCAN), count the other saddle given too, while the barrier and the prefactor beside them are those of r²SCAN's highest alone. A height over it is from single points at both saddles, as the search left them, with spin tested only at a narrow gap. Relaxed HSE06 takes HSE06's."]}]}, {"charge": "−1", "start": {"hydrogen_is": "H on metal", "hydrogen": [{"nearest_O_Å": 2.492, "its_metals": "Ga at 1.71 Å (4 O), In at 2.03 Å (5 O), In at 2.40 Å (5 O)", "Bader_charge_e": -0.5}]}, "search": "22 relaxations at neighbouring places, 19 NEBs and 23 saddles", "ionising": "It can give electrons to the conduction band, as it becomes a hydroxyl. In r²SCAN the lowest such way found has its top 1.35 eV over the start. That is only an upper bound, and has no rate, since the band lies well over its true edge at this k-point.", "hops": [{"hop": "H moves among the metals", "saddles_on_the_way": 1, "H_moves_Å": [3.86], "film's_change": {"furthest_move": "O by 0.37 Å"}, "saddle": {"its_unstable_mode_moves_most": "H", "hydrogen": [{"nearest_O_Å": 2.452, "its_metals": "In at 1.76 Å (5 O)", "Bader_charge_e": -0.34}], "atoms_within_3.5_Å_of_the_moving_H_xyz": "H 0.00 0.00 0.00; In -0.99 -1.44 0.11; O 1.26 -1.76 1.15; Ga -2.04 0.55 -1.51; O -2.61 0.01 0.19; O -0.99 -0.63 -2.41; O 2.63 0.75 -0.59; O -1.52 2.29 -0.83; In 2.82 -0.31 1.28; Zn -2.44 1.67 1.10; Zn 2.23 -0.30 -2.25; O 1.89 1.51 2.08; Zn 2.23 2.44 0.38", "imaginary_wavenumber_cm⁻¹": 89}, "end": {"hydrogen_is": "H on metal", "hydrogen": [{"nearest_O_Å": 2.468, "its_metals": "In at 1.90 Å (5 O), In at 2.01 Å (5 O)", "Bader_charge_e": -0.44}]}, "end_over_the_start_eV": {"r²SCAN": 0.19, "HSE06": 0.16, "DD-PBE0": 0.18, "HISS": 0.19, "HSE06, relaxed": 0.15}, "barrier_eV": {"r²SCAN": 0.95, "HSE06": 0.9, "DD-PBE0": 0.96, "HISS": 0.96, "HSE06, relaxed": 0.9}, "barrier's_range_across_methods": {"eV": 0.06, "percent_of_their_mean": 7}, "zero-point_change_eV": -0.06, "rates": {"100 °C": {"prefactor_THz": 150.0, "log10_of_the_rate_per_second": {"r²SCAN": 1.4, "HSE06": 2.0, "DD-PBE0": 1.3, "HISS": 1.2, "HSE06, relaxed": 2.0}, "range_in_decades": 0.9, "H's_rate_over_D's": 1.2}, "250 °C": {"prefactor_THz": 130.0, "log10_of_the_rate_per_second": {"r²SCAN": 5.0, "HSE06": 5.4, "DD-PBE0": 4.9, "HISS": 4.8, "HSE06, relaxed": 5.4}, "range_in_decades": 0.6, "H's_rate_over_D's": 1.1}, "400 °C": {"prefactor_THz": 120.0, "log10_of_the_rate_per_second": {"r²SCAN": 7.0, "HSE06": 7.3, "DD-PBE0": 6.9, "HISS": 6.9, "HSE06, relaxed": 7.3}, "range_in_decades": 0.5, "H's_rate_over_D's": 1.1}}}, {"hop": "from H on metal to a hydroxyl", "saddles_on_the_way": 1, "H_moves_Å": [3.24], "film's_change": {"furthest_move": "O by 0.98 Å", "move_over_0.5_Å": "1 O", "bonds_broken": "1 Ga–O"}, "saddle": {"its_unstable_mode_moves_most": "H", "hydrogen": [{"nearest_O_Å": 1.353, "next_O_Å": 2.58, "between_those_O_Å": 3.49, "nearest_O's_metals": "Ga at 1.84 Å (4 O), In at 2.26 Å (5 O), In at 2.60 Å (5 O)", "its_metals": "Ga at 1.87 Å (3 O), In at 2.06 Å (5 O)", "Bader_charge_e": 0.0}], "atoms_within_3.5_Å_of_the_moving_H_xyz": "H 0.00 0.00 0.00; O -0.87 0.70 -0.77; Ga 1.27 -1.21 0.66; In -1.25 -0.27 1.61; Zn 2.09 1.11 -1.01; O 2.19 -0.95 -0.97; In -1.60 -1.27 -1.60; Ga -1.97 1.98 -0.05; O -2.47 -1.39 0.27; O 0.33 0.37 2.91; O 0.02 -1.16 -2.91; O 2.24 2.20 0.69; O -2.43 1.42 1.67; O 2.82 -0.66 1.61; O 1.19 1.98 -2.42; O 1.09 -3.01 1.00", "imaginary_wavenumber_cm⁻¹": 1314}, "end": {"hydrogen_is": "a hydroxyl", "hydrogen": [{"nearest_O_Å": 1.009, "next_O_Å": 1.58, "between_those_O_Å": 2.57, "nearest_O's_metals": "Ga at 1.85 Å (4 O), In at 2.40 Å (5 O), In at 2.46 Å (5 O)", "Bader_charge_e": 0.62}], "trapped_electrons": {"of_the_highest_filled_level": "Ga with 3 O has 22% (and gains 0.70 e), In with 5 O has 13% (and gains 0.35 e)", "closest_of_those_metals": "Ga–In at 2.62 Å, against 3.29 in the perfect film"}}, "end_over_the_start_eV": {"r²SCAN": -0.05, "HSE06": -0.12, "DD-PBE0": -0.06, "HISS": -0.02, "HSE06, relaxed": -0.12}, "barrier_eV": {"r²SCAN": 1.09, "HSE06": 1.13, "DD-PBE0": 1.19, "HISS": 1.24, "HSE06, relaxed": 1.13}, "barrier's_range_across_methods": {"eV": 0.15, "percent_of_their_mean": 13}, "zero-point_change_eV": -0.07, "rates": {"100 °C": {"prefactor_THz": 760.0, "log10_of_the_rate_per_second": {"r²SCAN": 0.1, "HSE06": -0.4, "DD-PBE0": -1.2, "HISS": -1.8, "HSE06, relaxed": -0.3}, "range_in_decades": 2.0, "H's_rate_over_D's": 4.4}, "250 °C": {"prefactor_THz": 240.0, "log10_of_the_rate_per_second": {"r²SCAN": 3.9, "HSE06": 3.5, "DD-PBE0": 2.9, "HISS": 2.5, "HSE06, relaxed": 3.5}, "range_in_decades": 1.4, "H's_rate_over_D's": 2.3}, "400 °C": {"prefactor_THz": 160.0, "log10_of_the_rate_per_second": {"r²SCAN": 6.0, "HSE06": 5.8, "DD-PBE0": 5.3, "HISS": 4.9, "HSE06, relaxed": 5.8}, "range_in_decades": 1.1, "H's_rate_over_D's": 1.9}}, "notes": ["At the end, in r²SCAN, the highest filled level lies over the conduction edge or within 0.3 eV of it, so in a larger cell the band may take its electrons."]}]}], "note_on_the_runs": "A run of rough relaxations has up to four, with the time of all and the steps of the longest.", "run_times": ["rough r²SCAN relaxations of a search, in our DFT code, 10 runs (169 atoms): 173 to 505 s each on 8 vCPUs (AMD EPYC).", "rough r²SCAN bands, with their saddles and descents, in our DFT code, 44 runs (169 atoms): 168 to 2,259 s each on 8 vCPUs (AMD EPYC, Intel Xeon).", "r²SCAN saddle search and single point, in our DFT code, 6 runs (169 atoms): 310 to 410 s each on 8 vCPUs (AMD EPYC).", "single points in HSE06, DD-PBE0, HISS, with the search for lower states, in our DFT code, 10 runs (169 atoms): 41 to 60 s each on one H200.", "HSE06 saddle search and single point, in our DFT code, 5 runs (169 atoms): 32 to 40 s each on one H200.", "r²SCAN relaxation and single point, in our DFT code, 5 runs (169 atoms): 241 to 331 s each on 8 vCPUs (AMD EPYC).", "HSE06 relaxation and single point, in our DFT code, 5 runs (169 atoms): 23 to 33 s each on one H200.", "the whole cell's rough r²SCAN force constants, by finite differences, in our DFT code, 7 runs (169 atoms): 195 to 239 s each on one H200.", "single points in r²SCAN, HSE06, DD-PBE0, HISS, with the search for lower states, in our DFT code, 2 runs (169 atoms): 45 to 50 s each on one H100."]}